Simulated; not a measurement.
{"formula": "TaMoC", "space_group": "P4/nmm", "property": "surface energy and work function", "of": {"face": "(1 1 0)", "termination": "TaMoC, with TaMoC at 2.24 Å beneath it as cut"}, "method": {"name": "r²SCAN on a slab", "program": "dft", "known_error": "In our r²SCAN tests, work functions were 0.2 eV too low on average and up to 0.7 (37 faces of 16 crystals), and five elements' mean surface energies within 21% of measurement; compounds' are untested."}, "notes": ["The surface stress is rough: in our test on one face of a metal, it went from 0.8 to 1.9 N/m with the mesh and the thickness.", "The cut breaks 17.4 Mo–Mo (2.61 to 3.17 Å), 17.4 Ta–Ta (3.15 to 3.17 Å), 11.6 Ta–C (2.24 Å) and 11.6 Ta–Mo (3.05 Å) bonds per nm², for the two new faces together.", "The slab is bare and stoichiometric. A learned potential (PET-OMat) chose its cut and starting positions, from which r²SCAN relaxed it. A reconstruction may have been missed, and no other thickness was tried.", "The values leave out spin–orbit coupling."], "structure": {"origin_choice": 2, "cell": {"a": 3.168, "c": 7.684}, "sites": [["Ta", "2c", 0.25, 0.25, 0.1437], ["Mo", "2c", 0.25, 0.25, 0.587], ["C", "2c", 0.25, 0.25, 0.8627]], "relaxed_in": "r²SCAN", "starting_structure": "a guess, made by putting other elements into another crystal's structure, and relaxing or resizing it with learned potentials", "slab": {"atoms": 30, "thickness_A": 11.2, "surface_cell": {"a": 4.48, "b": 7.68, "gamma": 90.0}}}, "values": {"surface_energy_J_per_m2": 2.24, "work_function_eV": 4.43, "tensile_surface_stress_averaged_over_directions_N_per_m": 3.2, "outer_atoms_move_out_from_slab_middle_A": {"Ta": -0.15, "Mo": -0.06, "C": 0.08}}, "ground_state": {"method": "r²SCAN", "program": "dft", "energy_above_hull_meV_per_atom": 3, "magnetic_order": "none"}, "run_times": {"this_property": ["The learned potential PET-OMat, first guess at the structure, which DFT may not use (6 atoms): 7 s on 4 vCPUs (Intel Xeon).", "The learned potential PET-OMat, screening and relaxations of candidate slabs, 3 runs (at most 112 atoms): from 26 s (1 face) to 2.3 min (14 faces) on 16 vCPUs (AMD EPYC), summing to 3.4 min.", "r²SCAN relaxation in a fixed cell, 4 runs (cell with vacuum): from 10 s (12 atoms, 144 k-points, 6 steps) to 92 s (60 atoms, 30 k-points, 6 steps) on 16 vCPUs (AMD EPYC), summing to 2.7 min.", "r²SCAN single point, 4 runs: from 21 s (12 atoms, 1,512 k-points) to 2.3 min (60 atoms, 72 k-points, cell with vacuum) on 16 vCPUs (AMD EPYC), summing to 3.8 min.", "r²SCAN single point, 4 runs: from 19 s (6 atoms, 2,916 k-points) to 54 s (6 atoms, 3,016 k-points) on 4 vCPUs (AMD EPYC), summing to 2.2 min.", "Together these used 2.8 vCPU-hours.", "These runs were for 4 cuts of its faces together."]}}